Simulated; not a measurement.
{"material": "P6/mmm CoSn(0001) on P4/mbm Nb₃Si₂(110)", "family": "joints between two conductors", "design": {"substrate": "Nb3Si2", "film": "CoSn", "fit": 1}, "method": "One abrupt interface between two stoichiometric slabs in vacuum, at 0 K, with the film strained to the substrate. Indices are on the axes of each space group's standard setting. Each crystal was relaxed beforehand in r²SCAN+rVV10 in VASP. The learned potential PET-MAD ranked its faces and endings, and with D3 chose the arrangement, and but for magnetic metals and some other magnets set the film's thinning and inner displacements and each slab's far face, which DFT holds as they are. r²SCAN+rVV10 in our DFT code (PAW, 480 eV, dipole correction) relaxed up to 6 Å on each side of the interface, and the same atoms of each slab alone, for up to three pairs of endings. The values are those of the pair with the highest work of separation less the cost of its two cuts, which is the potential's less what the bare slabs gain in DFT.", "check_against_measurements": {"summary": "The works were compared with published values for 30 pairs. The 6 pairs of solid elements, whose values rest on estimated surface energies, were 0.27 J/m² off (root mean square), but the 24 of a metal on a carbide, nitride or boride, mostly measured as liquid drops and then raised by 28% (the median by which the solid metals' calculated surface energies exceed their liquids' measured surface tensions), were 1.3 J/m² too high on average, and their differences hardly beat predicting none (1.15 against 1.26 J/m²). The work functions of 41 faces, nearly all of elements, were 0.31 eV off, and 0.11 eV too low on average. Works between other compounds, and the distance, are unchecked. About a fifth of the library was added after this comparison: most of its magnets, ordered alloys and semimetals, every crystal of over 24 atoms, and those with Pr, Nd or a noble gas.", "properties": {"work of separation": {"bar": "missed, with an error in a change of 1.18 J/m², against a bar of 0.45 and 1.44 for predicting no change", "least_change_taken_as_resolved": "1.45 J/m²"}, "contact potential": {"bar": "missed, with an error in a change of 0.41 eV, against a bar of 0.30 and 0.82 for predicting no change", "least_change_taken_as_resolved": "0.45 eV"}}}, "warnings": ["Nothing tests whether the two crystals would react, or whether this interface could be grown. Other faces, endings or oxygen contents can give very different values."], "caution": "Some of these results are doubtful; see the notes after them.", "substrate": {"formula": "Nb3Si2", "space_group": "P4/mbm", "lattice_lengths_A": [6.72, 6.72, 3.497], "face": "(110)", "cells_in_the_ending": 1, "outer_planes_before_relaxing": "Si, Nb at 0.4 Å, Nb₂ at 1.2 Å, Nb at 1.9 Å", "bare_work_function_eV": 4.62}, "film": {"formula": "CoSn", "space_group": "P6/mmm", "lattice_lengths_A": [5.231, 5.231, 4.174], "face": "(0001)", "cells_in_the_ending": 1, "outer_planes_before_relaxing": "Co₃Sn, Sn₂ at 2.1 Å", "note": "The lattice lengths are the unstrained crystal's, and the bare levels the strained film's.", "bare_work_function_eV": 4.75}, "fit": "4 cells of CoSn(0001) on 3 of Nb₃Si₂(110), with [1-100] along [1-10], in 99.7 Å² and 162 atoms; the film is strained by +4.9% and +0.3% in the plane and −1.3% along its normal", "values": {"work_of_separation_J_per_m2": 4.58, "shortest_distance_across_A": 2.14, "contact_potential_eV": 0.13}, "standard_errors": {}, "definitions": {"work_of_separation_J_per_m2": "The energy to part the interface into two relaxed slabs, with the film still strained.", "shortest_distance_across_A": "The shortest distance between an atom of the substrate and one of the film.", "contact_potential_eV": "The film's work function less the substrate's, on the bare faces that join."}, "search": ["the learned potential PET-MAD, with D3's dispersion, relaxed 80 placings of 9 pairs of endings, and has a work of separation of 4.83 J/m² for this one", "Nb₃Si₂ ends, before relaxing and in one cell of its face, in Si, Nb at 0.4 Å, Nb₂ at 1.2 Å, Nb at 1.9 Å", "CoSn ends, before relaxing and in one cell of its face, in Co₃Sn, Sn₂ at 2.1 Å"], "other_endings": ["in the same DFT with Nb₃Si₂ ending in Nb₂Si₂, Si at 1.2 Å, Nb at 1.6 Å, Nb₂ at 2.4 Å, which ranks 0.58 J/m² behind: contact potential +0.26 eV and work of separation 3.98 J/m² (its joined cell's furthest atom, of Co, moved 0.82 Å)", "in the same DFT with Nb₃Si₂ ending in NbSi, Si at 1.2 Å, Nb at 1.6 Å, Nb₂ at 2.4 Å, which ranks 0.88 J/m² behind: contact potential +0.23 eV and work of separation 3.75 J/m² (its joined cell's furthest atom, of Si, moved 1.19 Å)"], "bonding": "shortest distance across 2.14 Å (Co–Si, the film's atom first); contacts within 1.17 times their covalent radii and 0.7 Å of both atoms' shortest: Co–Si 9.0 per nm² at 2.14–2.39 Å, Co–Nb 24.1 per nm² at 2.35–3.05 Å, Sn–Si 2.0 per nm² at 2.64–2.65 Å, Sn–Nb 6.0 per nm² at 2.75–3.22 Å", "structure": {"cell_A": [[0.0, 9.503, 0.0], [-10.492, 0.0, 0.0], [0.0, 0.0, 38.4]], "symbols": "Nb Nb Si Si Si Nb Nb Nb Nb Si Nb Nb Si Si Si Nb Nb Nb Nb Si Nb Nb Si Si Si Nb Nb Nb Nb Si Nb Nb Si Si Si Nb Nb Nb Nb Si Nb Nb Si Si Si Nb Nb Nb Nb Si Nb Nb Si Si Si Nb Nb Nb Nb Si Nb Nb Si Si Si Nb Nb Nb Nb Si Nb Nb Si Si Si Nb Nb Nb Nb Si Nb Nb Si Si Si Nb Nb Nb Nb Si Sn Sn Co Co Co Sn Sn Sn Co Co Co Sn Sn Sn Co Co Co Sn Sn Sn Co Co Co Sn Sn Sn Co Co Co Sn Sn Sn Co Co Co Sn Sn Sn Co Co Co Sn Sn Sn Co Co Co Sn Sn Sn Co Co Co Sn Sn Sn Co Co Co Sn Sn Sn Co Co Co Sn Sn Sn Co Co Co Sn", "substrate_atoms": 90, "positions_from_the_learned_potential_A": [[-5.25, 4.08, 7.15], [-5.25, 0.67, 7.15], [-7.0, 5.94, 6.76], [-6.99, 8.32, 6.76], [-7.0, 2.38, 7.97], [-5.25, 7.13, 8.47], [-7.0, 0.0, 9.24], [-7.0, 4.75, 9.24], [-5.25, 2.38, 10.02], [-7.0, 7.13, 10.4], [-5.25, 8.76, 11.61], [-5.25, 5.5, 11.61], [-6.99, 1.17, 11.61], [-6.99, 3.58, 11.61], [-6.99, 7.13, 12.81], [-5.25, 2.38, 13.24], [-6.99, 4.75, 13.98], [-6.99, 0.0, 13.98], [-5.24, 7.13, 14.72], [-7.0, 2.38, 15.12], [-5.24, 4.01, 16.28], [-5.25, 0.74, 16.3], [-6.99, 5.91, 16.38], [-7.0, 8.34, 16.38], [-7.0, 2.37, 17.47], [-5.24, 7.14, 17.92], [-6.94, 0.05, 18.81], [-7.03, 4.72, 18.81], [-5.25, 2.64, 19.23], [-7.04, 7.13, 19.77], [-1.75, 4.08, 7.15], [-1.75, 0.67, 7.15], [-3.5, 5.94, 6.76], [-3.5, 8.32, 6.76], [-3.5, 2.38, 7.97], [-1.75, 7.13, 8.47], [-3.5, 0.0, 9.24], [-3.5, 4.75, 9.24], [-1.75, 2.38, 10.02], [-3.5, 7.13, 10.4], [-1.75, 8.76, 11.61], [-1.75, 5.5, 11.61], [-3.5, 1.17, 11.61], [-3.5, 3.58, 11.61], [-3.5, 7.13, 12.81], [-1.75, 2.38, 13.24], [-3.5, 4.75, 13.98], [-3.5, 0.0, 13.98], [-1.75, 7.11, 14.71], [-3.5, 2.38, 15.12], [-1.75, 4.0, 16.32], [-1.74, 0.75, 16.29], [-3.5, 5.91, 16.38], [-3.49, 8.35, 16.38], [-3.5, 2.38, 17.47], [-1.72, 7.1, 17.88], [-3.55, 0.05, 18.82], [-3.46, 4.72, 18.81], [-1.81, 2.29, 19.32], [-3.44, 7.13, 19.78], [-8.74, 4.08, 7.15], [-8.74, 0.67, 7.15], [-0.0, 5.94, 6.76], [-10.49, 8.32, 6.76], [-0.0, 2.38, 7.97], [-8.74, 7.13, 8.47], [-0.0, 0.0, 9.24], [-0.0, 4.75, 9.24], [-8.74, 2.38, 10.02], [-0.0, 7.13, 10.4], [-8.74, 8.76, 11.61], [-8.74, 5.5, 11.61], [0.0, 1.17, 11.61], [0.0, 3.58, 11.61], [0.0, 7.13, 12.81], [-8.74, 2.38, 13.24], [0.0, 4.75, 13.98], [0.0, 0.0, 13.98], [-8.74, 7.11, 14.71], [-0.0, 2.38, 15.14], [-8.74, 4.0, 16.32], [-8.75, 0.75, 16.29], [-0.0, 5.87, 16.39], [-10.49, 8.3, 16.31], [-10.49, 2.42, 17.53], [-8.77, 7.09, 17.89], [-0.0, 9.48, 18.63], [-0.01, 4.69, 19.01], [-8.69, 2.29, 19.33], [-0.0, 7.15, 19.94], [-0.01, 4.21, 31.63], [-2.64, 2.57, 31.64], [-3.95, 3.39, 29.54], [-2.64, 1.02, 29.53], [-1.33, 3.39, 29.54], [-0.01, 1.01, 29.56], [-0.01, 4.2, 27.48], [-2.64, 2.58, 27.48], [-3.98, 3.38, 25.42], [-2.64, 1.02, 25.44], [-1.34, 3.37, 25.47], [-0.01, 1.02, 25.39], [-0.01, 4.12, 23.49], [-2.66, 2.61, 23.4], [-3.93, 3.42, 21.2], [-2.71, 1.14, 21.37], [-1.29, 3.48, 21.28], [-0.01, 1.08, 21.44], [-5.26, 4.21, 31.63], [-7.88, 2.57, 31.64], [-9.19, 3.39, 29.54], [-7.88, 1.02, 29.53], [-6.57, 3.39, 29.54], [-5.26, 1.01, 29.56], [-5.26, 4.2, 27.48], [-7.88, 2.58, 27.48], [-9.18, 3.37, 25.47], [-7.87, 1.02, 25.44], [-6.55, 3.39, 25.42], [-5.26, 1.01, 25.39], [-5.26, 4.23, 23.28], [-7.86, 2.62, 23.4], [-9.23, 3.48, 21.28], [-7.81, 1.14, 21.38], [-6.59, 3.42, 21.19], [-5.26, 0.98, 21.43], [-2.64, 8.96, 31.63], [-5.26, 7.32, 31.64], [-6.57, 8.14, 29.54], [-5.26, 5.77, 29.53], [-3.95, 8.14, 29.54], [-2.64, 5.76, 29.56], [-2.64, 8.95, 27.48], [-5.26, 7.33, 27.48], [-6.57, 8.16, 25.44], [-5.26, 5.75, 25.39], [-3.95, 8.17, 25.44], [-2.64, 5.77, 25.31], [-2.54, 8.99, 23.37], [-5.26, 7.31, 23.4], [-6.54, 8.29, 21.49], [-5.25, 5.88, 20.66], [-3.99, 8.3, 21.48], [-2.63, 5.65, 21.82], [-7.88, 8.96, 31.63], [-0.01, 7.32, 31.64], [-1.32, 8.14, 29.54], [-0.02, 5.77, 29.53], [-9.2, 8.14, 29.54], [-7.88, 5.76, 29.56], [-7.88, 8.95, 27.48], [-0.01, 7.33, 27.48], [-1.32, 8.14, 25.4], [-0.01, 5.77, 25.47], [-9.21, 8.15, 25.4], [-7.88, 5.77, 25.32], [-7.98, 8.99, 23.38], [-0.01, 7.29, 23.37], [-1.72, 8.69, 20.27], [-0.01, 5.61, 21.48], [-8.78, 8.69, 20.26], [-7.89, 5.66, 21.8]], "relaxed_positions_A": [[-5.25, 4.08, 7.15], [-5.25, 0.67, 7.15], [-7.0, 5.94, 6.76], [-6.99, 8.32, 6.76], [-7.0, 2.38, 7.97], [-5.25, 7.13, 8.47], [-7.0, 0.0, 9.24], [-7.0, 4.75, 9.24], [-5.25, 2.38, 10.02], [-7.0, 7.13, 10.4], [-5.25, 8.76, 11.61], [-5.25, 5.5, 11.61], [-6.99, 1.17, 11.61], [-6.99, 3.58, 11.61], [-6.99, 7.13, 12.81], [-5.25, 2.38, 13.24], [-6.99, 4.75, 13.98], [-6.99, 0.0, 13.98], [-5.25, 7.14, 14.72], [-7.0, 2.38, 15.13], [-5.25, 4.02, 16.31], [-5.25, 0.74, 16.31], [-6.99, 5.91, 16.38], [-7.01, 8.35, 16.4], [-6.99, 2.38, 17.49], [-5.25, 7.14, 17.94], [-6.92, 0.07, 18.85], [-7.05, 4.73, 18.82], [-5.25, 2.65, 19.25], [-7.05, 7.13, 19.81], [-1.75, 4.08, 7.15], [-1.75, 0.67, 7.15], [-3.5, 5.94, 6.76], [-3.5, 8.32, 6.76], [-3.5, 2.38, 7.97], [-1.75, 7.13, 8.47], [-3.5, 0.0, 9.24], [-3.5, 4.75, 9.24], [-1.75, 2.38, 10.02], [-3.5, 7.13, 10.4], [-1.75, 8.76, 11.61], [-1.75, 5.5, 11.61], [-3.5, 1.17, 11.61], [-3.5, 3.58, 11.61], [-3.5, 7.13, 12.81], [-1.75, 2.38, 13.24], [-3.5, 4.75, 13.98], [-3.5, 0.0, 13.98], [-1.75, 7.11, 14.72], [-3.5, 2.38, 15.13], [-1.75, 4.0, 16.32], [-1.74, 0.74, 16.31], [-3.5, 5.9, 16.38], [-3.48, 8.35, 16.4], [-3.5, 2.38, 17.49], [-1.73, 7.09, 17.91], [-3.58, 0.07, 18.85], [-3.45, 4.73, 18.82], [-1.82, 2.3, 19.35], [-3.44, 7.13, 19.82], [-8.74, 4.08, 7.15], [-8.74, 0.67, 7.15], [-0.0, 5.94, 6.76], [-10.49, 8.32, 6.76], [-0.0, 2.38, 7.97], [-8.74, 7.13, 8.47], [-0.0, 0.0, 9.24], [-0.0, 4.75, 9.24], [-8.74, 2.38, 10.02], [-0.0, 7.13, 10.4], [-8.74, 8.76, 11.61], [-8.74, 5.5, 11.61], [0.0, 1.17, 11.61], [0.0, 3.58, 11.61], [0.0, 7.13, 12.81], [-8.74, 2.38, 13.24], [0.0, 4.75, 13.98], [0.0, 0.0, 13.98], [-8.74, 7.11, 14.71], [-0.0, 2.38, 15.15], [-8.74, 4.0, 16.32], [-8.75, 0.74, 16.31], [-0.0, 5.88, 16.41], [-10.49, 8.31, 16.32], [-10.49, 2.42, 17.56], [-8.76, 7.09, 17.91], [-0.0, 9.48, 18.65], [-0.0, 4.69, 19.06], [-8.68, 2.3, 19.35], [-0.0, 7.18, 19.99], [-0.01, 4.21, 31.7], [-2.63, 2.57, 31.7], [-3.94, 3.39, 29.6], [-2.64, 1.02, 29.59], [-1.32, 3.39, 29.6], [-0.01, 1.01, 29.62], [-0.01, 4.2, 27.55], [-2.63, 2.58, 27.55], [-3.98, 3.37, 25.48], [-2.64, 1.01, 25.5], [-1.34, 3.37, 25.52], [-0.01, 1.01, 25.48], [-0.01, 4.12, 23.54], [-2.65, 2.6, 23.46], [-3.93, 3.38, 21.26], [-2.69, 1.12, 21.42], [-1.27, 3.43, 21.33], [-0.01, 1.07, 21.39], [-5.26, 4.21, 31.7], [-7.88, 2.57, 31.7], [-9.19, 3.39, 29.6], [-7.88, 1.02, 29.59], [-6.57, 3.39, 29.6], [-5.26, 1.01, 29.62], [-5.26, 4.2, 27.55], [-7.88, 2.58, 27.55], [-9.18, 3.37, 25.52], [-7.87, 1.01, 25.5], [-6.53, 3.37, 25.48], [-5.26, 0.99, 25.44], [-5.26, 4.24, 23.33], [-7.86, 2.6, 23.46], [-9.24, 3.42, 21.34], [-7.82, 1.12, 21.42], [-6.58, 3.38, 21.26], [-5.25, 0.95, 21.41], [-2.63, 8.96, 31.7], [-5.26, 7.32, 31.7], [-6.57, 8.14, 29.6], [-5.26, 5.77, 29.59], [-3.95, 8.14, 29.6], [-2.64, 5.76, 29.62], [-2.63, 8.95, 27.55], [-5.26, 7.33, 27.55], [-6.58, 8.16, 25.49], [-5.26, 5.75, 25.46], [-3.94, 8.16, 25.49], [-2.64, 5.76, 25.35], [-2.53, 8.99, 23.42], [-5.26, 7.31, 23.46], [-6.54, 8.29, 21.53], [-5.25, 5.86, 20.7], [-3.97, 8.29, 21.53], [-2.61, 5.6, 21.81], [-7.88, 8.96, 31.7], [-0.01, 7.32, 31.7], [-1.32, 8.14, 29.6], [-0.01, 5.77, 29.59], [-9.19, 8.14, 29.6], [-7.88, 5.76, 29.62], [-7.88, 8.95, 27.55], [-0.01, 7.33, 27.55], [-1.32, 8.15, 25.47], [-0.01, 5.76, 25.54], [-9.2, 8.15, 25.47], [-7.88, 5.76, 25.36], [-7.98, 8.99, 23.42], [-0.01, 7.26, 23.44], [-1.74, 8.75, 20.26], [-0.01, 5.59, 21.52], [-8.76, 8.75, 20.25], [-7.9, 5.6, 21.79]], "largest_force_eV_per_A": 0.063}, "notes_on_the_results": {"known_limit": "The crystals have begun to react or mix, which the values include, where atoms have lost at least half of their shortest bonds to their own crystal and are bonded to the other: 1 Co of CoSn (from Co to Si) and 1 Co of CoSn (from Sn to Si).", "warnings": ["The joined cell has rearranged, moving an atom of Co in CoSn by 1.3 Å, and another search could end elsewhere."]}, "run_times": ["structure search with the learned potential PET-MAD and D3 (162 atoms): 361 s on 16 vCPUs (AMD EPYC).", "r²SCAN+rVV10 relaxation of a slab in our DFT code, 7 runs (72 to 162 atoms): 54 to 376 s each on 16 vCPUs (AMD EPYC, Intel Xeon).", "r²SCAN+rVV10 single point of a slab in our DFT code, 3 runs (162 atoms): 206 to 426 s each on 60 vCPUs (AMD EPYC, Intel Xeon).", "r²SCAN+rVV10 single point of a slab in our DFT code, 4 runs (72 to 90 atoms): 46 to 107 s each on 16 vCPUs (AMD EPYC)."]}